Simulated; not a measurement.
{"formula": "V(BF4)F", "space_group": "C2/c", "property": "band gap", "method": {"name": "HSE06, without phonons or spin–orbit coupling", "program": "dft", "known_error": "In our tests on 44 magnetic insulators of 3d metals, HSE06 missed the measured gap, mostly an edge of absorption, by 0.7 eV on average, and was usually too wide."}, "notes": ["Excitations within a partly filled d shell can absorb light far below this gap.", "Coordinates of k are in the reciprocal axes of the conventional cell.", "The remaining notes are on the crystal's structure and ground state.", "r²SCAN+U can choose the wrong magnetic order, or give one to a crystal that really has none."], "caution": "The crystal's structure or ground state is in some doubt; see the notes after the results.", "values": {"band_gap_eV": 4.4, "gap_type": "indirect", "valence_top_at": "zone-boundary point k = (1, 0, −0.5)", "conduction_bottom_at": "Γ", "least_direct_gap_eV": 4.44, "least_direct_gap_at": "Γ", "sizes_of_the_largest_moments_within_atomic_spheres_μB": {"V": 2.23}}, "structure": {"cell": {"a": 7.015, "b": 7.951, "c": 7.423, "beta": 117.48}, "sites": [["V", "4a", 0, 0, 0], ["B", "4e", 0, 0.3422, 0.25], ["F", "4e", 0, 0.9057, 0.25], ["F", "8f", 0.0793, 0.2409, 0.1451], ["F", "8f", 0.1653, 0.4437, 0.3891]], "relaxed_in": "r²SCAN+U (U = 1 eV on V)", "starting_structure": "a calculated one from the Alexandria database"}, "ground_state": {"method": "r²SCAN+U", "program": "dft", "energy_above_hull_meV_per_atom": 26, "band_gap_eV": 3.33, "magnetic_order": "antiferromagnetic"}, "notes_on_the_results": {"notes": ["The remaining notes are on the crystal's structure and ground state.", "In rougher runs, whose k-points may differ, another magnetic order has nearly the lowest one's energy, and a gap in r²SCAN+U that is about 0.4 eV narrower."]}, "run_times": {"this_property": ["HSE06 single point with band energies (14 atoms, 30 k-points, bands at 5 k-points, spin-polarised): 28 s on 16 vCPUs (AMD EPYC)."]}}